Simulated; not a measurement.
{"formula": "ScInSnCl6", "space_group": "P312", "property": "refractive index and optical absorption", "method": {"name": "r²SCAN+rVV10 by independent particles, moved to HSE06's gap, without excitons, local fields, phonons or spin–orbit coupling", "program": "dft", "known_error": "In our tests on 54 crystals with direct gaps over 1.2 eV, it missed the refractive index measured below the gap by 3% on average, while Abbe numbers were about a quarter too high, and absorption near the edge was often only half the measured."}, "notes": ["The onsets share the error of HSE06's gap. In our tests on 31 oxides and halides of Zn, Cd, Ga, In, Ge, Sn or Sb, HSE06's gap was nearly always narrower than the measured one, by 0.55 eV on average.", "Coordinates of k are in the reciprocal axes of the conventional cell.", "The remaining notes are on the crystal's structure and ground state.", "The gap of a halide in r²SCAN+rVV10 is typically 25 to 35% too narrow, by our tests."], "structure": {"cell": {"a": 7.017, "c": 6.353}, "sites": [["Sc", "1a", 0, 0, 0], ["In", "1d", "1/3", "2/3", 0.5], ["Sn", "1e", "2/3", "1/3", 0], ["Cl", "6l", 0.2987, 0.0193, 0.229]], "relaxed_in": "r²SCAN+rVV10", "starting_structure": "a calculated one from the Alexandria database"}, "values": {"refractive_index_at_long_wavelengths": 1.99, "electronic_permittivity": 3.94, "refractive_index_at_589_nm": 2.07, "refractive_index_at_589_nm_by_polarisation": {"across c": 2.1, "along c": 2.01}, "birefringence_at_long_wavelengths": 0.073, "birefringence_at_589_nm": 0.09, "abbe_number": 15, "onset_of_direct_absorption_at_1_per_μm_eV": 3.72, "onset_above_band_gap_eV": 0.15, "onset_of_direct_absorption_at_10_per_μm_eV": 3.78, "direct_absorption_at_589_nm_per_μm": 0, "efficiency_of_an_ideal_solar_cell_0.5_μm_thick_by_direct_absorption_percent": 0.5}, "ground_state": {"method": "r²SCAN+rVV10", "program": "dft", "energy_above_hull_meV_per_atom": 57, "magnetic_order": "none"}, "notes_on_the_results": {"notes": ["Every transition is moved up by 0.87 eV, which makes the least direct gap 3.72 eV, as in HSE06. The band gap in HSE06 is 3.57 eV, and without phonons nothing is absorbed between the two.", "The transition across r²SCAN+rVV10's least direct gap, at a point near k = (0, 0, 0.14), is weak: its Kane energy 2|p|²/m is 0.71 eV, as a mean over polarisations (1.1 across c and 0.00 along c). The first transition at that point whose mean Kane energy is 1 eV or more lies 0.69 eV higher. But absorption is strong just above that gap, so the transition across the least direct gap doesn't describe the edge.", "Some polarisation reaches 1 per μm at 3.72 eV, and at 3.80 eV all of them do, a spread of 0.08 eV. By axis, it is first reached at 3.72 eV across c and 3.80 eV along c.", "Up to 11 eV, the mean ε₂, smoothed by 0.1 eV, has 5 peaks, of which the lowest in energy and the most prominent are 4.6 at 4.2 eV, 5.4 at 5.8 eV, 5.1 at 6.7 eV and 5.6 at 7.8 eV."]}, "run_times": {"this_property": ["HSE06 single point with band energies (9 atoms, 4×4×4 k-mesh, bands at 5 k-points): 27 s on 16 vCPUs (AMD EPYC).", "r²SCAN+rVV10 single point with independent-particle optics (9 atoms, 80 k-points, 93 bands, k·p interpolation between the k-points): 60 s on 4 vCPUs (Intel Xeon).", "r²SCAN+rVV10 single point with independent-particle optics (9 atoms, 80 k-points, 1 k-point for the optics, 26 empty bands): 42 s on 4 vCPUs (Intel Xeon).", "Together these used 14 vCPU-minutes."]}}